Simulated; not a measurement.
{"series": "Sharp joins of Cu and MoSi2", "what_changes": "their faces or their orientation, and with those the strains of the match", "about": "These values are gathered from the members' own records, and the series may have further members that aren't given here. A pair of members is compared in the methods that have both. The methods disagree on it if two put it in opposite orders, each by more than any stated margin, and it's otherwise too close to tell if one is within that margin. Signs are counted likewise. A percentage is null where the mean size is within the margin. Agreement between methods doesn't show that they're right.", "quantities": [{"quantity": "the specific resistance at 300 K, in fΩ m²", "methods_and_checks": ["Landauer transmission at zero bias between perfect leads, by plane-wave DFT, with every method on one structure. The value is 1/G − (1/G₁ + 1/G₂)/2, where G₁ and G₂ are the ballistic conductances of the two leads alone. This method missed its lab check. On sharp joins of 27 pairs of elemental metals, the main method differed from the resistances measured in cold, mostly sputtered multilayers by a factor of 1.8 on average, with 16 too high, and several off by over threefold. A magnet counted by a quarter of the sum of its two spins' resistances. Without the 4 pairs that mix most in those samples the mean factor was 1.6. Where two pairs' measurements differ by over 75%, it ordered them rightly 83% of the time. Through a layer of h-BN it was many orders of magnitude under the one measurement, whose transferred sheet may not have been in clean contact. We found no usable measurement for a conducting liner, a residue or a compound's join."], "members": [{"member": "Cu(001) | Si-terminated MoSi2(001)", "note": "8:5 cells of Cu:MoSi2, with their closest rows 18° apart and strains of up to 0.1%. In r²SCAN, PBEsol and LAK: a crystal has few channels. Other forms, in r²SCAN: 48 (0.02 J/m² higher).", "r²SCAN": 37.2, "PBEsol": 35.0, "LAK": 42.2}, {"member": "Cu(111) | MoSi2(110)", "note": "3:1 cells of Cu:MoSi2, with their closest rows 0° apart and strains of up to 1.7%. In r²SCAN, PBEsol and LAK: a crystal has few channels. Other forms, in r²SCAN: 15 (0.01 J/m² higher).", "r²SCAN": 14.8, "PBEsol": 13.5, "LAK": 16.3}], "agreement": {"margin": 0.02, "all methods": {"on_each_member's_sign": {"agree": 2, "disagree": 0}, "on_each_pair's_order": {"agree": 1, "disagree": 0}}, "PBEsol against r²SCAN": {"on_each_member's_sign": {"agree": 2, "disagree": 0}, "on_each_pair's_order": {"agree": 1, "disagree": 0}, "mean_difference": -1.75, "mean_absolute_difference_as_percent_of_the_mean_size": 6.7, "mean_absolute_difference_in_changes_between_members_as_percent_of_their_mean_size": 4.0}, "LAK against r²SCAN": {"on_each_member's_sign": {"agree": 2, "disagree": 0}, "on_each_pair's_order": {"agree": 1, "disagree": 0}, "mean_difference": 3.25, "mean_absolute_difference_as_percent_of_the_mean_size": 12.5, "mean_absolute_difference_in_changes_between_members_as_percent_of_their_mean_size": 15.6}}}, {"quantity": "the work of adhesion (the least, where several interfaces were parted), in J/m²", "methods_and_checks": ["Plane-wave DFT, at 0 K, with the other methods as single points. Works of adhesion missed our lab check, on 12 similar pairs, nearly all with Cu. Clean cells at 0 K differed from the measurements, most of which were made hot, by 99% of their size on average (10 too high)."], "members": [{"member": "Cu(001) | Si-terminated MoSi2(001)", "note": "8:5 cells of Cu:MoSi2, with their closest rows 18° apart and strains of up to 0.1%.", "r²SCAN": 2.93, "PBEsol": 3.17, "RPBE": 2.26}, {"member": "Cu(111) | MoSi2(110)", "note": "3:1 cells of Cu:MoSi2, with their closest rows 0° apart and strains of up to 1.7%.", "r²SCAN": 2.84, "PBEsol": 3.14, "RPBE": 2.22}], "agreement": {"margin": 0.05, "all methods": {"on_each_member's_sign": {"agree": 2, "disagree": 0}, "on_each_pair's_order": {"agree": 0, "disagree": 0, "too_close_to_tell": 1}}, "PBEsol against r²SCAN": {"on_each_member's_sign": {"agree": 2, "disagree": 0}, "on_each_pair's_order": {"agree": 0, "disagree": 0, "too_close_to_tell": 1}, "mean_difference": 0.27, "mean_absolute_difference_as_percent_of_the_mean_size": 9.4, "mean_absolute_difference_in_changes_between_members_as_percent_of_their_mean_size": 66.7}, "RPBE against r²SCAN": {"on_each_member's_sign": {"agree": 2, "disagree": 0}, "on_each_pair's_order": {"agree": 0, "disagree": 0, "too_close_to_tell": 1}, "mean_difference": -0.645, "mean_absolute_difference_as_percent_of_the_mean_size": 22.4, "mean_absolute_difference_in_changes_between_members_as_percent_of_their_mean_size": 55.6}}}]}